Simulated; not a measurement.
{"formula": "SbSiTe3", "space_group": "R-3", "property": "point defect", "of": {"defect": "Si vacancy"}, "method": {"name": "r²SCAN+rVV10 supercell at one k-point, searched from several starting structures in PBEsol, corrected for its size, and set against HSE06's band edges", "program": "VASP 6.6.1, with our DFT code for the band edges and the permittivity, and pydefect 0.10.1 for the correction", "known_error": "This sort of defect wasn't checked systematically, but donors' levels deeper than 0.1 eV were 0.4 eV from measured ones on average, and anion vacancies' 0.6 eV; formation energies were 0.5 eV off for Schottky and Frenkel pairs, nearly all in halides, and a like calculation of neutral oxygen vacancies was 0.8 eV off."}, "notes": ["Charges from +2 to −4 were calculated, in a supercell of 50 atoms whose images lie 11.0 Å apart. There, at one mean-value k-point, away from Γ, VASP relaxed 18 defect structures with PBEsol, and then, with r²SCAN+rVV10, the best at each charge that the defect held. A relaxation stops, often at its first step in the second functional, once it is predicted to gain under 4 meV more in the first or 8 meV in the second, and that gain is counted. One that runs out of steps may have up to 50 meV left. The size correction (after Kumagai and Oba) uses a static permittivity of 11 to 45 by axis.", "Two or more of the vacancy's holes can bond the anions around it in many ways, and the search began from few of those. In our tests on cations' vacancies a wider one lowered some states by over 1 eV, and changed the stable charges of 25 of 38, mostly by adding a positive one low in the gap. So at the charges that hold that many holes the energy may be too high, and a stable charge or a level may be missing or wrong. Whether a charge more positive than −3 is stable isn't known, since that turns on an energy that this method can't give.", "Only the nearest neighbours are listed, so longer bonds may be left out.", "The remaining notes are on the crystal's structure and ground state.", "Without spin–orbit coupling, a narrow gap in r²SCAN+rVV10 of a compound of Sb, Te, Hg or Tl can be too wide as well as too narrow.", "With spin–orbit coupling a gap in r²SCAN+rVV10 is usually too narrow, so it needn't be nearer the real one than the gap without."], "values": {"host_band_gap_eV": 0.92, "stable_charges": null, "transition_levels": [{"charges": "-3/-4", "above_valence_band_eV": null, "below_conduction_band_eV": null}], "formation_energy_with_fermi_level_at_valence_band_top_eV": {"-3": null, "-4": 2.21}, "formation_energy_with_fermi_level_in_mid_gap_eV": null, "growth_for_these_energies": {"favours_the_defect": "most", "chemical_potentials_from_elements_at_0_K_eV": {"Si": -0.37}, "in_equilibrium_with": ["elemental Te", "solid Sb₂Te₃ from the Materials Project"]}, "opposite_growth": {"chemical_potentials_from_elements_at_0_K_eV": {"Si": 0.0}, "in_equilibrium_with": ["elemental Si"], "adds_to_formation_energy_eV": 0.37}}, "structure": {"cell": {"a": 7.204, "c": 21.642}, "sites": [["Sb", "6c", 0, 0, 0.1666], ["Si", "6c", 0, 0, 0.4468], ["Te", "18f", -0.0001, 0.3321, 0.5904]], "relaxed_in": "r²SCAN+rVV10", "starting_structure": "a calculated one from the Open Quantum Materials Database"}, "ground_state": {"method": "r²SCAN+rVV10", "program": "our DFT code", "energy_above_hull_meV_per_atom": 0, "magnetic_order": "none"}, "notes_on_the_results": {"notes": ["Aligned by the mean electrostatic potential, HSE06's valence-band top lies 0.14 eV below r²SCAN+rVV10's, and its conduction-band bottom 0.08 eV above r²SCAN+rVV10's, whose gap is 0.71 eV with the supercell's settings. These values leave out spin–orbit coupling, which narrows the ground state's gap by 0.22 eV. Unless it is said below, a deep level stays put while those edges move, so its depth changes by that edge's shift.", "The level (−3/−4) isn't settled: at a charge of −3, its hole might trap itself in so polar a crystal, and no distortion that would trap it was calculated. Whatever that state's energy, the charges −2 and −4 cross 0.69 eV above the valence-band top and 0.24 eV below the conduction-band bottom. It isn't known whether the defect can turn positive.", "At a charge of −2, one Si atom nearby moves 1.1 Å, to lie between two empty sites, and then has 6 Te at 2.71 to 2.79 Å. At a charge of −4, one Si atom nearby moves 1.2 Å, to lie between two empty sites, and then has 6 Te at 2.86 to 2.89 Å.", "These further numbers aren't settled. A state at a charge of −1 isn't counted, since some of the charge is in a band. A state at a charge of −3 isn't counted, since a carrier might trap itself more deeply. If they are counted, then by r²SCAN+rVV10's own states, at 0, −1, −2, −3 and −4, (0/−1) lies 0.27 eV inside the valence band, (−1/−2) lies 0.20 eV inside the valence band, (−2/−3) lies 0.30 eV below the conduction-band bottom and (−3/−4) lies 0.17 eV below the conduction-band bottom. A carrier in a wide orbital is counted from its band edge there, and moves with it from r²SCAN to HSE06. The energy of so spread a hole depends on the cell. At its one k-point, the perfect crystal's highest filled level lies 0.31 eV below the valence-band top.", "These numbers aren't settled, and are only for information. The charges that came out stable are 0, −1, −2 and −4. With the Fermi level at the valence-band top, the formation energy came out at 0.78 eV or less at a charge of 0, 0.79 eV or less at −1, 0.84 eV at −2 and 2.01 eV or less at −3. A bound isn't a run's energy, but that of the next charge with a weakly bound carrier added. Counted from the valence-band top, the runs put the level (−2/−4) at 0.69 eV. In mid-gap the formation energy came out at −0.08 eV.", "With the Fermi level less than 0.37 eV below the conduction-band bottom its energy is below zero, so it would form until it had pushed the Fermi level back."]}, "run_times": {"this_property": ["Our DFT code, r²SCAN single point, 2 runs (10 atoms): 11 s (32 k-points) and 14 s (5×5×5 k-mesh) on 4 vCPUs (Intel Xeon).", "Our DFT code, r²SCAN single point with band energies, 5 runs (10 atoms): from 12 s (4×4×4 k-mesh, bands at 4 k-points) to 41 s (81 k-points, bands at 90 k-points) on 4 vCPUs (Intel Xeon), summing to 1.7 min.", "Our DFT code, HSE06 single point with band energies (10 atoms, 4×4×4 k-mesh, bands at 2 k-points): 79 s on 16 vCPUs (AMD EPYC).", "Our DFT code, r²SCAN DFPT Γ-point phonons, permittivity and Born charges with their ground state (10 atoms, 5×5×5 k-mesh, further k-points of its own for the field's response): 8.8 min on 4 vCPUs (Intel Xeon 6975P-C).", "pydefect, finite-size charge corrections, 19 runs: 2 to 3 s each on 4 vCPUs (AMD EPYC), summing to 41 s.", "Its runs, timed or not, include those on the perfect crystal, and any on an element, but not those behind its hull of competing phases."]}}